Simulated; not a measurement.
{"title": "Selective deposition: binding and first reactions of HfCpCl₃ [trichloro(cyclopentadienyl)hafnium] on bare W(110)", "notation": "A star marks what is bound to the surface. Cp is cyclopentadienyl.", "series": [{"series": "Selective deposition: HfCpCl₃ [trichloro(cyclopentadienyl)hafnium] on each surface", "what_changes": "the surface"}, {"series": "Selective deposition: each precursor on bare W(110)", "what_changes": "the precursor"}], "method": {"slab": "The slab was cut from the bulk crystal, with 4 atomic layers. The lowest 2 are held at the bulk's places. For this record DFT relaxed all but the 32 held atoms of the slab's 64 (W₆₄), in a periodic cell of 10.95 by 10.95 Å at 109° (1.13 nm²) that is 27.5 Å high.", "dft": "Plane-wave PAW DFT, with a cutoff of 510 eV (around which the plane waves fade out), a 3×3 mesh of k-points centred on Γ, Gaussian smearing of 0.2 eV and a dipole correction. Each gas is one molecule in a box, at the same cutoff. Structures were converged on r²SCAN+rVV10's own forces, to 0.03 eV/Å unless a doubt says otherwise, by our optimiser, in which a learned potential only chooses the next point. Each energy is then a single point with a search for lower electronic states, magnetic ones included. The values in optB88-vdW, rev-vdW-DF2 and RPBE are such single points on r²SCAN+rVV10's structures, and not those methods' own minima or saddles. RPBE has no dispersion term, so can put a state that dispersion binds, as it does a large adsorbed molecule, far too high.", "search_for_poses": "Poses of the whole molecule were proposed by the learned potential PET-MAD-S 1.6.0 and another learned potential, from 240 starts and by brief heating. DFT relaxed 7 of the lowest. The bound state is the lowest that stayed whole, of those and of the reactions' own starts, and a lower one may exist.", "search_for_reactions": "The sorts of reaction were chosen by rule, from the molecule's groups and the face's sites. Each was searched with the potential PET-MAD (PET-MAD-S 1.6, learned from r²SCAN without spin), with D3(BJ) added, from many docked starts at a few sites of each kind and from the lowest poses, by climbing from half-made bonds and by driving them. DFT followed the likeliest paths of the likeliest sorts, going by their tops and by how firmly their products are held. A product is its own path's, and a lower one may lie at another site. A saddle has a negative curvature in DFT, and was followed down on both sides. No barrier was searched for between the gas, the bound state and a path's own start. A lower path, or another reaction altogether, may exist.", "warnings": "The optimiser's points go through the program's interface for dynamics, which can warn of a trajectory's energy whenever the search jumps to an unrelated structure. A real change of electronic state at a given structure shows against its single point, and is then listed as a doubt.", "states": "All of these are r²SCAN+rVV10's, unless a key names another method. An atom's number is its place in the cell, and a bonded neighbour is any atom within about 1.3 times the sum of the covalent radii, which at a saddle can be a mere contact. Energies count from the surface before the step, with any arriving gas far away. An imaginary wavenumber is from DFT's curvature along a direction that the optimiser's model gave, so its size is a lower limit. Where a molecule has no bound empty level, its LUMO is a state of its box. A d band's centre is taken from 10 eV below the Fermi level to 5 eV above. The dipole is the whole cell's, and is positive where its positive end is on top. Positions are those of the molecule and the atoms that hold it, with the vacuum along +z."}, "known_errors": ["This method's transition states missed our check against measurements: r²SCAN+rVV10 put 18 of 19, mostly of small molecules on silicon and metals, lower against the gas than experiments do, and was off by 0.38 eV on average (76% of their mean size, or 3.7 decades in a rate at 250 °C), and rev-vdW-DF2 by 0.30 eV (59%). A second check judged r²SCAN+rVV10's mean errors by pass marks that we fixed beforehand. Its measurements are mostly of small molecules, and its desorptions mostly of weakly bound ones, near 200 K. The 55 free-energy barriers to desorption from metals were 22% off, mostly too high, which passes, but is no better than guessing one value for all (rev-vdW-DF2 was 30% off, mostly too low, and misses). Without Au and Ag r²SCAN+rVV10's error is 32%, which would miss. The 31 on bare oxides and graphite were 18% off, which passes (rev-vdW-DF2 was 29% off, and misses). The 20 prefactors of desorption were 1.5 decades off, mostly too high, which only just passes, but is no better than guessing one value for all. The 16 free-energy barriers to a first reaction on metals were 26% off, mostly too low, which misses (rev-vdW-DF2 was 26% off, mostly too low, and misses). The 14 free-energy barriers to a layer's decomposition on metals were 51% off, mostly too high, which misses, and is no better than guessing one value for all (rev-vdW-DF2 was 50% off, and misses). The worst was four times too high, in a perfect layer that left its fragments no free site, and 3 more layers gave no value. The 10 chances that a precursor reacts at a collision were 4.2 decades off, too high in 8, which misses, and is no better than guessing one value for all (rev-vdW-DF2 was 4.0 decades off, too high in 8, and misses). About half of those references are our estimates from the dose that saturates a face, whereas the calculation is for its best site. The 12 chances that H₂ or CH₄ reacts at a collision with a metal were 1.6 decades off, too high in 12, which passes (rev-vdW-DF2 was 1.0 decades off, too high in 10, and passes). The 43 full layers' densities were 27% off, which misses. On metals the outcome was right for 42 of 43 molecules that react on heating, and 18 of 27 that leave whole, which misses. Another 5 of its slowest cases hadn't ended. No rate was checked for a precursor of Mo, Ru or Hf, on a native oxide, or for any precursor on a layer.", "In r²SCAN+rVV10, 39 bound states moved by 0.02 eV on average (1% of the binding), and by 0.2 eV at most. The tops of 34 fastest reactions moved by 0.11 eV (11% of the barrier): four were lower by 0.1 to 0.5 eV, and three were higher, the worst by 0.8 and 1.2 eV. Once a slower reaction's top fell by 0.5 eV, which made it the fastest. Both searches share their potentials and their rules for sites, so they can miss the same path.", "Outside the rates, energies are electronic ones, extrapolated to no smearing, with no zero-point, thermal or entropy terms and no spin–orbit coupling. They hold for this slab and coverage, and the slab's size wasn't varied for this case.", "The face is one ideal slab, without steps, defects or impurities other than any that its description names, and it carries one such molecule in each cell.", "These are calculated steps on ideal slabs, and no forecast of whether or where a film grows, even where the methods agree. A rule that we built on such steps called 22 of 50 published cases of selective deposition rightly (44%), where always saying “no selectivity” gets 25."], "doubts": ["Some of these results are doubtful; see the notes after them."], "binding": {"value": {"quantity": "adsorption energy, which is negative where it binds. With its sign turned it's the barrier to desorption, if none lies in the way of adsorption", "eV": {"r²SCAN+rVV10": -3.29, "optB88-vdW": -2.74, "rev-vdW-DF2": -2.86, "RPBE": -0.76}, "agreement": "The slab's 3 methods with dispersion agree on the sign, and span 0.55 eV, or 17% of r²SCAN+rVV10's value. RPBE, without dispersion, has the same sign as r²SCAN+rVV10."}, "relaxed_poses_above_the_lowest_in_r²SCAN+rVV10_eV": "0.00 (it reacted), 0.00 (it reacted), 0.00 (it reacted), 0.10, 0.11, 0.35, 0.42. These are the relaxations' own energies, before any search for a lower magnetic state.", "held_by": "4 bonds between its Hf and the face's W and 5 bonds between its Cl and the face's W", "shortest_distances_Å": {"its Hf to the face's W": 2.88, "its Cl to the face's W": 2.55}, "its_most_stretched_bond": "Hf–Cl, by 20%", "states": {"the surface alone": {"bonded_neighbours_Å": {"W52": "10 W at 2.68 to 3.16", "W53": "10 W at 2.68 to 3.16"}, "bader_charges_e": {"W52": -0.06, "W53": -0.06}, "work_function_eV": 4.99, "d_band_centres_from_the_fermi_level_eV": {"W52": -0.2, "W53": -0.2}, "dipole_e_Å": 0.06}, "the free molecule": {"bonded_neighbours_Å": {"Hf65": "Cl78 2.33, Cl76 2.33, Cl77 2.33, C66 2.47, C69 2.48, C68 2.48, C67 2.48, C70 2.48"}, "bader_charges_e": {"Hf65": 2.33}, "homo_lumo_gap_eV": {"r²SCAN+rVV10": 4.69}}, "the bound molecule": {"bonded_neighbours_Å": {"W52": "Cl77 2.55, 10 W at 2.68 to 3.25, Hf65 2.88", "W53": "Cl76 2.55, 10 W at 2.68 to 3.25, Hf65 2.88", "Hf65": "C68 2.47, C69 2.47, C67 2.49, C70 2.49, C66 2.50, Cl78 2.49, Cl76 2.80, Cl77 2.80, W52 2.88, W53 2.88, W49 3.15, W56 3.26"}, "bader_charges_e": {"W52": -0.02, "W53": -0.02, "Hf65": 1.81, "sum over the atoms from the gas": -0.69}, "work_function_eV": 4.05, "dipole_e_Å": 0.64}}, "vibrations": {"method": "r²SCAN+rVV10, harmonic, with imaginary wavenumbers written as negative", "moving_atoms": "C5H5Cl3Hf", "zero_point_energy_less_the_reactants_eV": -0.0, "wavenumbers_per_cm": [3230, 3221, 3213, 3207, 3125, 1456, 1451, 1384, 1378, 1274, 1138, 1077, 1073, 1028, 1023, 921, 907, 855, 854, 835, 825, 809, 619, 618, 295, 286, 281, 268, 233, 233, 184, 173, 153, 145, 129, 91, 86, 69, 65, 52, 43, 31]}, "positions_Å": "W49 3.64 5.17 12.67; W52 4.56 2.53 12.65; W53 6.44 5.18 12.65; W54 5.45 7.77 12.68; W64 1.79 2.60 12.68; Hf65 5.36 3.95 15.02; C66 7.22 2.63 16.02; C67 7.34 3.95 16.52; C68 6.20 4.22 17.33; C69 5.39 3.06 17.33; C70 6.02 2.08 16.52; H71 7.96 2.12 15.41; H72 8.14 4.64 16.31; H73 5.99 5.15 17.84; H74 4.44 2.95 17.84; H75 5.64 1.09 16.30; Cl76 6.33 6.57 14.80; Cl77 3.22 2.16 14.79; Cl78 3.33 5.38 15.21"}, "reactions": [{"sort": "scission of its Hf–Cl bond", "equation": "HfCpCl₃ → Hf(C₅H₅)Cl₂* + Cl*", "reacting_bonds": {"where_the_path's_search_began": "with only the ligand brought to a W atom bonded to ten W", "bonds_to_break": ["Hf65–Cl76"], "pairs_that_the_search_drew_together": ["Cl76–W64"]}, "outcome": "No barrier was found along this path. DFT followed it downhill to the reacted state. It starts 0.40 eV below the reactants apart, with the gas's nearest atom 3.8 Å from one of the surface's.", "values": [{"quantity": "reaction energy with all the products on the surface, from the reactants apart", "eV": {"r²SCAN+rVV10": -3.4, "optB88-vdW": -2.82, "rev-vdW-DF2": -2.95, "RPBE": -0.89}, "agreement": "The slab's 3 methods with dispersion agree on the sign, and span 0.58 eV, or 17% of r²SCAN+rVV10's value. RPBE, without dispersion, has the same sign as r²SCAN+rVV10."}], "states": [{"state": "the path's start", "is": "no minimum, but the point from which DFT's free relaxation began, as the potential's search placed it", "energy_eV": -0.4, "lengths_Å": {"Hf65–Cl76": 2.34, "Cl76–W64": 3.84}}, {"state": "the path's end", "is": "a minimum", "energy_eV": -3.4, "lengths_Å": {"Hf65–Cl76": 3.44, "Cl76–W64": 2.6}, "bonded_neighbours_Å": {"W64": "Cl76 2.60, 10 W at 2.70 to 3.26, Hf65 2.91", "Hf65": "Cl78 2.46, Cl77 2.63, C68 2.47, C69 2.48, C67 2.48, C70 2.49, C66 2.49, W49 2.82, W64 2.91, W52 3.17, W61 3.22", "Cl76": "W63 2.48, W59 2.57, W64 2.60"}, "bader_charges_e": {"W64": -0.05, "Hf65": 1.8, "Cl76": -0.66, "sum over the atoms from the gas": -0.71}, "work_function_eV": 4.03, "dipole_e_Å": 0.65, "other_bonds_since_the_reactants": "W49–Hf65, W49–Cl77, W52–Hf65, W52–Cl78, W53–Cl77, W59–Cl76, W61–Hf65, W63–Cl76 and 1 more formed"}], "positions_Å": {"the path's end": "W49 3.67 5.23 12.64; W52 4.54 2.55 12.71; W53 6.41 5.15 12.69; W59 -0.02 0.03 12.67; W63 2.78 -0.06 12.64; W64 1.79 2.57 12.68; Hf65 2.87 3.94 15.02; C66 0.94 5.11 16.09; C67 0.81 3.73 16.39; C68 1.89 3.35 17.21; C69 2.70 4.50 17.43; C70 2.11 5.58 16.73; H71 0.25 5.70 15.50; H72 0.01 3.08 16.04; H73 2.09 2.36 17.60; H74 3.61 4.54 18.01; H75 2.49 6.59 16.67; Cl76 1.50 0.82 14.58; Cl77 4.94 5.55 14.87; Cl78 4.65 2.26 15.26"}}, {"sort": "scission of one of its C–H bonds", "equation": "HfCpCl₃ → C₅H₄Cl₃Hf* + H*, by C–H scission", "reacting_bonds": {"where_the_path's_search_began": "at a C bonded to two C, one H and one Hf, with the molecule's H brought to a W atom bonded to ten W, and its C to a W atom bonded to ten W", "bonds_to_break": ["C68–H73"], "pairs_that_the_search_drew_together": ["H73–W53", "C68–W52"]}, "outcome": "One saddle was found on the path.", "doubts": ["Some of these results are doubtful; see the notes after them."], "values": [{"quantity": "barrier, from the bound molecule to the highest saddle", "eV": {"r²SCAN+rVV10": 0.39, "optB88-vdW": 0.53, "rev-vdW-DF2": 0.41, "RPBE": 0.78}, "agreement": "The slab's 3 methods with dispersion span 0.14 eV, or 36% of r²SCAN+rVV10's value."}, {"quantity": "energy of the highest saddle, from the reactants apart", "eV": {"r²SCAN+rVV10": -2.9, "optB88-vdW": -2.2, "rev-vdW-DF2": -2.45, "RPBE": 0.02}, "agreement": "The slab's 3 methods with dispersion agree on the sign, and span 0.70 eV, or 24% of r²SCAN+rVV10's value."}, {"quantity": "reaction energy with all the products on the surface, from the reactants apart", "eV": {"r²SCAN+rVV10": -4.07, "optB88-vdW": -3.29, "rev-vdW-DF2": -3.53, "RPBE": -1.06}, "agreement": "The slab's 3 methods with dispersion agree on the sign, and span 0.78 eV, or 19% of r²SCAN+rVV10's value. RPBE, without dispersion, has the same sign as r²SCAN+rVV10."}], "states": [{"state": "the saddle", "is": "a saddle", "energy_eV": -2.9, "lengths_Å": {"C68–H73": 1.53, "H73–W53": 1.79, "C68–W52": 2.54}, "imaginary_wavenumber_per_cm": 933, "bonded_neighbours_Å": {"W52": "C69 2.33, C68 2.54, 10 W at 2.71 to 3.28, Hf65 2.76", "W53": "H73 1.79, C68 2.16, 10 W at 2.69 to 3.15", "C68": "C67 1.45, C69 1.50, W53 2.16, W56 2.40, W52 2.54", "H73": "W53 1.79"}, "bader_charges_e": {"W52": 0.1, "W53": 0.28, "C68": -0.5, "H73": -0.13, "sum over the atoms from the gas": -1.49}, "work_function_eV": 4.09, "dipole_e_Å": 0.62, "other_bonds_since_the_reactants": "W51–Hf65, W51–Cl76, W52–Hf65, W52–C69, W56–C67, W56–C68, W63–Hf65, W63–Cl77 and 2 more formed, and Hf65–C66, Hf65–C67 and Hf65–C68 parted"}, {"state": "the path's end", "is": "a minimum", "energy_eV": -4.07, "lengths_Å": {"C68–H73": 3.15, "H73–W53": 2.03, "C68–W52": 2.51}, "bonded_neighbours_Å": {"W52": "C69 2.31, C68 2.51, 10 W at 2.71 to 3.28, Hf65 2.75", "W53": "H73 2.03, C68 2.12, 10 W at 2.71 to 3.15", "C68": "C67 1.44, C69 1.50, W53 2.12, W56 2.35, W52 2.51", "H73": "W54 1.91, W53 2.03, W58 2.04"}, "bader_charges_e": {"W52": 0.11, "W53": 0.43, "C68": -0.61, "H73": -0.49, "sum over the atoms from the gas": -1.97}, "work_function_eV": 4.12, "dipole_e_Å": 0.6, "other_bonds_since_the_reactants": "W49–C69, W49–H74, W51–Hf65, W51–Cl76, W52–Hf65, W52–C69, W53–C68, W54–H73 and 6 more formed, and Hf65–C66, Hf65–C67 and Hf65–C68 parted"}], "notes_on_the_results": {"doubts": ["Another proposed path, which might be lower, came to nothing in DFT. It reacted in another way first."]}}], "other_sorts_that_were_searched": [{"sort": "scission of its Hf–C₅H₅ bond", "equation": "HfCpCl₃ → HfCl₃* + C₅H₅*", "outcome": "The potential ranked it behind those above, so DFT didn't follow it."}], "rates": {"about": "Rates are by transition-state theory, from each named method's energies on r²SCAN+rVV10's structures, with a value for each temperature. The spread is the range of the methods' logarithms. rev-vdW-DF2 and optB88-vdW are close kin, so their agreement shows little. Gases are ideal, with their translation, rigid rotation, symmetry number and spin. Calculated vibrations are r²SCAN+rVV10's harmonic ones, of the whole molecule and of the surface's light atoms that it engages. A small imaginary one counts as real, and any under 50 cm⁻¹ is raised to that. Estimated vibrations come from a rule of ours, which turns a gas's rigid motions into soft vibrations and is fitted to calculated ones, so their prefactors are only typical ones. On 919 calculated states, most of them outside that fit, it misses the free energy's thermal part by 12% on average (about 13-fold in a rate at 280 °C), and by far more with bulky ligands, so it's shifted to match a like calculated state where there is one. Every site is taken to cover 0.2 nm², to match the calculated one, to ignore its neighbours and to trap each molecule that strikes it while it's empty. Desorption follows from that by detailed balance. “At once” marks a constant over kT/h, about 10¹³ s⁻¹, where this theory fails and no spread is given. A reaction's rate is how fast an unreacted site is converted for good, if that were its only reaction. A product can fall back until its by-product leaves, or until a further step uses it up, which is assumed to take a second. Only the time that a site spends unreacted is counted, so a rate can exceed that step's. A reaction with no barrier, whose product lies below the bound molecule, is taken straight from the gas, with no wait as that molecule, so its rate is an upper limit. An H atom that splits off an arriving molecule on a metal is assumed not to return. The rate includes the wait for a molecule, so it can't exceed the collisions, and methods that all reach that limit may still differ on the barrier. Tunnelling, other conformers and a weakly bound molecule's free gliding are left out, so the spread isn't the whole error. These are single steps on an ideal face, and not rates of growth.", "celsius": [150, 250, 350, 450], "gas_pressure_Pa": 10, "log10_collisions_with_a_site_per_second": [4.1, 4.1, 4.1, 4.0], "the_whole_molecule": {"vibrations": "calculated", "entropy_of_adsorption_J_per_mol_K_at_250_C_and_1_bar": -199, "desorption": {"log10_prefactor_per_second_at_250_C": 18.3, "arrhenius_activation_energy_eV_at_250_C": {"r²SCAN+rVV10": 3.2, "rev-vdW-DF2": 2.77, "optB88-vdW": 2.65}, "log10_rate_constant_per_second": {"r²SCAN+rVV10": [-19.9, -12.6, -7.7, -4.1], "rev-vdW-DF2": [-14.8, -8.5, -4.2, -1.1], "optB88-vdW": [-13.3, -7.2, -3.1, -0.2], "spread": [6.6, 5.4, 4.6, 3.9]}}, "log10_share_of_sites_taken_if_it_did_not_react": {"r²SCAN+rVV10": [0.0, 0.0, 0.0, 0.0], "rev-vdW-DF2": [0.0, 0.0, 0.0, 0.0], "optB88-vdW": [0.0, 0.0, 0.0, 0.0], "spread": [0.0, 0.0, 0.0, 0.0]}}, "reactions": [{"equation": "HfCpCl₃ → Hf(C₅H₅)Cl₂* + Cl*", "note": "No barrier was found on the path to its product, so its rate is an upper limit.", "vibrations": "calculated", "log10_chance_that_a_colliding_molecule_reacts_before_it_leaves": {"r²SCAN+rVV10": [0.0, 0.0, 0.0, 0.0], "rev-vdW-DF2": [0.0, 0.0, 0.0, 0.0], "optB88-vdW": [0.0, 0.0, 0.0, -0.1], "spread": [0.0, 0.0, 0.0, 0.1]}, "log10_rate_per_site_per_second_if_it_were_the_only_reaction": {"r²SCAN+rVV10": [4.1, 4.1, 4.1, 4.0], "rev-vdW-DF2": [4.1, 4.1, 4.1, 4.0], "optB88-vdW": [4.1, 4.1, 4.1, 3.9], "spread": [0.0, 0.0, 0.0, 0.1]}}, {"equation": "HfCpCl₃ → C₅H₄Cl₃Hf* + H*, by C–H scission", "vibrations": "calculated and estimated", "over_its_transition_state_from_the_bound_molecule": {"log10_prefactor_per_second_at_250_C": 12.7, "arrhenius_activation_energy_eV_at_250_C": {"r²SCAN+rVV10": 0.38, "rev-vdW-DF2": 0.41, "optB88-vdW": 0.52}, "log10_rate_constant_per_second": {"r²SCAN+rVV10": [8.2, 9.0, 9.6, 10.1], "rev-vdW-DF2": [7.9, 8.8, 9.4, 9.9], "optB88-vdW": [6.5, 7.7, 8.5, 9.1], "spread": [1.7, 1.3, 1.1, 1.0]}}, "log10_reverse_rate_constant_per_second": {"r²SCAN+rVV10": [-1.2, 1.5, 3.4, 4.7], "rev-vdW-DF2": [-0.2, 2.4, 4.1, 5.4], "optB88-vdW": [-0.3, 2.3, 4.0, 5.3], "spread": [1.0, 0.9, 0.7, 0.7]}, "log10_chance_that_a_colliding_molecule_reacts_before_it_leaves": {"r²SCAN+rVV10": [0.0, 0.0, 0.0, 0.0], "rev-vdW-DF2": [0.0, 0.0, 0.0, 0.0], "optB88-vdW": [0.0, 0.0, 0.0, 0.0], "spread": [0.0, 0.0, 0.0, 0.0]}, "log10_rate_per_site_per_second_if_it_were_the_only_reaction": {"r²SCAN+rVV10": [4.1, 4.1, 4.1, 4.0], "rev-vdW-DF2": [4.1, 4.1, 4.1, 4.0], "optB88-vdW": [4.1, 4.1, 4.1, 4.0], "spread": [0.0, 0.0, 0.0, 0.0]}}]}, "notes_on_the_results": {"doubts": ["The bound molecule has a bond far longer than in the gas (Hf–Cl, by 20%), so it's only loosely called whole."]}, "run_times": ["placing of the adsorbate's starts, by geometry alone: 3 s on 4 vCPUs (AMD EPYC).", "relaxations with a learned potential, and not DFT, 2 runs (78 atoms): 2 to 31 s each on one shared H100.", "anneals by molecular dynamics, and relaxations with a learned potential, and not DFT, 3 runs (78 atoms): 12 to 69 s each on one shared H100.", "search for poses with the learned potential PET-MAD-S 1.6.0 and D3 (78 atoms): 895 s on 16 vCPUs (AMD EPYC).", "r²SCAN+rVV10 relaxation, with the learned potential PET-MAD choosing the steps, 8 runs (64 to 78 atoms): 89 to 593 s each on 16 vCPUs (AMD EPYC, Intel Xeon).", "r²SCAN+rVV10 single point, with a search for lower electronic states, 7 runs (64 to 78 atoms): 486 to 907 s each on 16 vCPUs (AMD EPYC, Intel Xeon).", "r²SCAN+rVV10 relaxation of a molecule in the DFT code, with the learned potential PET-MAD choosing the steps (14 atoms): 46 s on 8 vCPUs (AMD EPYC).", "r²SCAN+rVV10 single point of a molecule in the DFT code, with a search for lower electronic states (14 atoms): 61 s on 8 vCPUs (AMD EPYC).", "search for the step's paths with the learned potential PET-MAD and D3(BJ), 3 runs (78 atoms): 669 to 6,460 s each on 16 vCPUs (AMD EPYC, Intel Xeon).", "r²SCAN+rVV10 search for saddles and their ends in the DFT code, with the learned potential PET-MAD choosing the steps, 2 runs (78 atoms): 1,083 to 6,359 s each on 16 vCPUs (AMD EPYC).", "rev-vdW-DF2 single point of a molecule in the DFT code, with a search for lower electronic states (14 atoms): 72 s on 8 vCPUs (Intel Xeon).", "optB88-vdW single point of a molecule in the DFT code, with a search for lower electronic states (14 atoms): 49 s on 8 vCPUs (Intel Xeon).", "RPBE single point of a molecule in the DFT code, with a search for lower electronic states (14 atoms): 40 s on 8 vCPUs (Intel Xeon).", "rev-vdW-DF2 single point, with a search for lower electronic states, 3 runs (64 to 78 atoms): 253 to 1,337 s each on 16 vCPUs (AMD EPYC, Intel Xeon).", "optB88-vdW single point, with a search for lower electronic states, 3 runs (64 to 78 atoms): 310 to 1,418 s each on 16 vCPUs (AMD EPYC, Intel Xeon).", "RPBE single point, with a search for lower electronic states, 3 runs (64 to 78 atoms): 242 to 1,312 s each on 16 vCPUs (AMD EPYC, Intel Xeon).", "rev-vdW-DF2 single points on 3 structures in the DFT code, with a search for lower electronic states (78 atoms): 3,621 s on 16 vCPUs (Intel Xeon).", "optB88-vdW single points on 3 structures in the DFT code, with a search for lower electronic states (78 atoms): 893 s on 16 vCPUs (AMD EPYC).", "RPBE single points on 3 structures in the DFT code, with a search for lower electronic states (78 atoms): 1,476 s on 16 vCPUs (Intel Xeon).", "r²SCAN+rVV10 force constants by finite differences in the DFT code, 2 runs (78 atoms): 7,276 to 11,670 s each on 16 vCPUs (Intel Xeon).", "r²SCAN+rVV10 force constants by finite differences in the DFT code (14 atoms): 1,168 s on 8 vCPUs (Intel Xeon)."]}